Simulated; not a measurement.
{"formula": "ZrSnS3", "space_group": "Pnma", "property": "Seebeck coefficient against doping and temperature", "of": {"carriers": "electrons"}, "method": {"name": "Boltzmann equation at a constant relaxation time, on HSE06's bands with spin–orbit coupling, as our own script fitted them to its levels and r²SCAN's", "program": "The DFT code and BoltzTraP2 26.3.1", "known_error": "In our only tests with gaps over 1 eV in r²SCAN, on three oxides and TiCoSb, whose gaps reach 2.2 eV, it fell short of all 14 measured coefficients, typically by a third. Our checks add no k-points between the lines that a note describes, so a value can occasionally be off by several times what they show, above all where many bands cross near an edge, as in a supercell."}, "notes": ["Each mass is that of one parabolic band with as many electrons and the same conductivity or Seebeck coefficient.", "While one sign of carrier conducts, the coefficient depends on how the relaxation time changes with energy, and not on its length. The second set of values has scattering in proportion to the density of states, which in doped crystals missed measurements by more, nearly always falling short, and sometimes had the wrong sign.", "The highest power factor is sought among the dopings of 10¹⁷ to 10²¹ per cm³ that give the coefficient the carriers' own sign, and leave the Fermi level within 0.5 eV of the gap.", "Doping only moves the Fermi level in the static crystal's bands, which is crude at 10²¹ per cm³. Phonon drag and polarons are left out, and whether the crystal can be so doped or so heated isn't calculated.", "The remaining notes are on the crystal's structure and ground state.", "The gap in r²SCAN+rVV10 is typically 20 to 30% too narrow, by our tests."], "caution": "Some of these results are doubtful; see the notes after them.", "structure": {"cell": {"a": 9.303, "b": 3.728, "c": 13.83}, "sites": [["Zr", "4c", 0.1622, 0.25, 0.0484], ["Sn", "4c", 0.0445, 0.25, 0.6715], ["S", "4c", 0.0113, 0.25, 0.8921], ["S", "4c", 0.1702, 0.25, 0.4928], ["S", "4c", 0.2719, 0.25, 0.2167]], "relaxed_in": "r²SCAN+rVV10", "starting_structure": "a measured one from the Crystallography Open Database"}, "values": {"net_doping_per_cm3": [1e+18, 1e+19, 1e+20, 1e+21], "seebeck_coefficient_microvolt_per_K": {"300 K": [-586, -388, -196, -40], "600 K": [-657, -459, -262, -83], "900 K": [-699, -501, -304, -121]}, "seebeck_coefficient_with_scattering_by_density_of_states_microvolt_per_K": {"300 K": [-557, -359, -170, -28], "600 K": [-636, -438, -243, -54], "900 K": [-671, -473, -275, -78]}, "seebeck_coefficient_by_axis_microvolt_per_K": {"a": {"300 K": [-575, -376, -177, -143], "600 K": [-715, -518, -329, -175], "900 K": [-780, -585, -389, -185]}, "b": {"300 K": [-589, -391, -199, -34], "600 K": [-657, -459, -261, -77], "900 K": [-696, -498, -301, -116]}, "c": {"300 K": [-555, -356, -156, -86], "600 K": [-626, -428, -234, -108], "900 K": [-684, -488, -294, -130]}}, "conductivity_over_relaxation_time_1e18_per_ohm_m_s": {"300 K": [0.036, 0.36, 3.5, 29], "600 K": [0.033, 0.33, 3.2, 28], "900 K": [0.03, 0.3, 3.0, 27]}, "conductivity_over_relaxation_time_by_axis_1e18_per_ohm_m_s": {"a": {"300 K": [0.0027, 0.027, 0.26, 3.2], "600 K": [0.0027, 0.027, 0.27, 4.7], "900 K": [0.0036, 0.036, 0.37, 5.3]}, "b": {"300 K": [0.098, 0.98, 9.7, 82], "600 K": [0.091, 0.91, 9.0, 77], "900 K": [0.083, 0.83, 8.2, 71]}, "c": {"300 K": [0.0065, 0.064, 0.59, 2.7], "600 K": [0.0044, 0.044, 0.41, 3.1], "900 K": [0.0037, 0.037, 0.36, 3.1]}}, "undoped_seebeck_coefficient_microvolt_per_K": {"900 K": -129}, "undoped_seebeck_coefficient_with_scattering_by_density_of_states_microvolt_per_K": {"900 K": 164}, "undoped_seebeck_coefficient_by_axis_microvolt_per_K": {"a": {"900 K": 731}, "b": {"900 K": -499}, "c": {"900 K": 639}}, "undoped_conductivity_over_relaxation_time_1e18_per_ohm_m_s": {"900 K": 0.00084}, "undoped_conductivity_over_relaxation_time_by_axis_1e18_per_ohm_m_s": {"a": {"900 K": 0.00047}, "b": {"900 K": 0.0017}, "c": {"900 K": 0.00032}}, "undoped_carriers_of_each_sign_per_cm3": {"900 K": 1.5e+16}, "fermi_level_above_the_conduction_band_bottom_eV": {"300 K": [-0.12, -0.06, 0.01, 0.18], "600 K": [-0.28, -0.16, -0.04, 0.17], "900 K": [-0.47, -0.29, -0.1, 0.15]}, "conductivity_mass_in_electron_masses": {"300 K": [0.79, 0.79, 0.8, 0.96], "600 K": [0.86, 0.86, 0.87, 1.0], "900 K": [0.93, 0.93, 0.94, 1.1]}, "seebeck_mass_in_electron_masses": {"300 K": [2.1, 2.0, 2.0, 1.3], "600 K": [1.8, 1.8, 1.7, 1.5], "900 K": [1.6, 1.6, 1.6, 1.5]}, "highest_power_factor_over_relaxation_time_1e10_W_per_m_K2_s": {"300 K": 14, "600 K": 27, "900 K": 42}, "doping_at_that_power_factor_per_cm3": {"300 K": 2e+20, "600 K": 3e+20, "900 K": 5e+20}, "seebeck_coefficient_at_that_power_factor_microvolt_per_K": {"300 K": -157, "600 K": -170, "900 K": -165}, "gap_of_these_bands_eV": 1.52}, "ground_state": {"method": "r²SCAN+rVV10", "program": "dft", "energy_above_hull_meV_per_atom": 0, "magnetic_order": "none"}, "notes_on_the_results": {"notes": ["The bands are r²SCAN's, corrected by a fit to HSE06's own levels at 36 k-points. Near the edges the fit misses a point that is left out of it by about 1 meV, on average.", "The bands have a gap of 1.52 eV, against a gap of 1.14 eV in r²SCAN with spin–orbit coupling.", "The sums count the calculated bands' states within 1.2 eV of the band edges, with BoltzTraP2's limit on the Fermi function's argument (fd._FD_XMAX) set to 60. For the second set, our script finds the mean squared velocity at each energy in bins of 0.005 meV, on up to eight randomly shifted k-meshes.", "BoltzTraP2 interpolated the bands from 558 k-points that symmetry leaves distinct, and misses further points near the edges by about 1 meV. The crystal's lattice planes lie up to 13.8 Å apart, so each k-point near a band edge was put on a line of 16 across the zone, at right angles to those planes. As a check, the sums were repeated with lines of half as many, and with a Fourier series that is smoother from one line to the next, each time with other random shifts. That changes the given tables of Seebeck coefficients and conductivities by 4% or less, with a coefficient's size taken as at least 86 μV/K and at most 500.", "The undoped values hang on the gap, and the coefficient above all on the assumption that electrons and holes have the same relaxation time. At 900 K the two sets disagree even in its sign, so the bands alone don't settle it. At 900 K they hold only for a perfect crystal, since a real one's defects can outnumber so few carriers. At 300 and 600 K so few carriers cross the gap that they aren't given.", "The values without an axis are for grains of all orientations side by side. It can conduct under 5% as well along a and along c as it does at best, so the coefficient there is of little use."]}, "run_times": {"this_property": ["r²SCAN single point, 2 runs (20 atoms): 8 s (20 k-points) and 48 s (84 k-points) on 4 vCPUs.", "r²SCAN single point with band energies (20 atoms, 20 k-points, bands at 93 k-points): 15 s on 16 vCPUs (AMD EPYC).", "r²SCAN single point with band energies (20 atoms, 20 k-points, bands at 14 k-points): 28 s on 4 vCPUs (Intel Xeon).", "r²SCAN+SOC single point with band energies, 11 runs (20 atoms, 20 k-points): from 16 s (bands at 6 k-points) to 2.4 min (bands at 75 k-points) on 16 vCPUs, summing to 12 min.", "Gaussian-process model of a hybrid's correction to the bands, 3 runs: 1 to 2 s each on 4 vCPUs (AMD EPYC), summing to 5 s.", "HSE06+SOC single point with band energies, 3 runs (20 atoms, 10 k-points, light settings): from 2.2 min (bands at 9 k-points) to 3.7 min (bands at 12 k-points) on 32 vCPUs (AMD EPYC), summing to 8.6 min.", "BoltzTraP2, band interpolation and Boltzmann transport, 3 runs (20 atoms, 14 bands): from 11 s (296 irreducible k-points) to 16 s (558 irreducible k-points) on 4 vCPUs (AMD EPYC), summing to 40 s.", "Together these used 8.1 vCPU-hours."]}}